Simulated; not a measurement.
{"formula": "SrCoN3", "space_group": "C2/m", "property": "lattice thermal conductivity", "of": {"temperature_K": 300}, "method": {"name": "the phonons' Boltzmann equation with three-phonon, four-phonon and isotope scattering but none by spins, and wave-like tunnelling between branches, on forces from r²SCAN", "program": "The DFT code, and phono3py 4.13, with our own scripts for the force constants, the four-phonon rates and the isotopes' scattering", "known_error": "In our test of r²SCAN near 300 K on 44 crystals that are bonded in three dimensions, it lay typically 13% above single crystals' measured values and 50% above polycrystals', and one in ten was off by a factor of 2. None of those was a metal or a magnet, or held hydrogen. Our first tests had four-phonon rates from the quartic constants alone. With this record's method, on r²SCAN's or r²SCAN+rVV10's forces from the DFT code, 68 crystals' conductivities near 300 K lay a median of 12% above their measured values, and missed them by a factor of 1.3 on average. Most of those have no molecular ion."}, "notes": ["The crystal is taken as perfectly ordered, and any mixing of its elements on one kind of site, as in a solid solution, would usually lower the conductivity, and greatly if their masses differ widely.", "The conductivity is a mean over directions, for the perfect lattice as it is at 0 K, whether or not that survives to this temperature.", "The force constants were fitted to the forces in 64 randomly displaced supercells, with Born charges found by perturbation theory with PBEsol+U, on the crystal as relaxed in that, with a U of 3.32 eV on Co.", "The strongest bonds set the cubic forces' share, which says little of a loosely held atom.", "The carriers' medians are weighted by the heat that each mode carries, and that of the free path needn't be the product of the other two. These medians follow whichever modes still carry the heat, so more scattering can raise them.", "The carriers' speed along a direction is only its part that way, and the figures that name no direction are of the mean.", "Branches are counted from the lowest at each wavevector.", "The phonons' mesh has 910 wavevectors, and a listed mode's share of the heat is that of all its equivalent wavevectors together. The modes nearest Γ also stand for the longer waves that the mesh misses, so their shares, and those of the lowest frequencies, depend on the mesh. The four-phonon rates are sampled at random, so the lifetime and share of a mode that is scattered mostly that way can be far off.", "Tunnelling between branches is in the conductivity, and is left out of the shares of the heat and of the medians.", "An element's sites are numbered in the order in which the structure lists them.", "The heat capacity and the diffusivity too are the vibrations' alone.", "Wavevectors q are in the reciprocal axes of the conventional cell.", "The remaining notes are on the crystal's structure and ground state.", "r²SCAN can choose the wrong magnetic order, or give one to a crystal that really has none."], "caution": "Some of these results are doubtful; see the notes after them.", "structure": {"cell": {"a": 11.33, "b": 4.002, "c": 7.525, "beta": 103.29}, "sites": [["Sr", "4i", 0.1776, 0, 0.2886], ["Co", "4i", 0.4613, 0, 0.3533], ["N", "4i", 0.3534, 0, 0.971], ["N", "4i", 0.3786, 0, 0.5331], ["N", "4i", 0.3968, 0, 0.127]], "relaxed_in": "r²SCAN", "starting_structure": "a calculated one from the Alexandria database"}, "values": {"conductivity_W_per_m_K": 2.4, "conductivity_by_axis_W_per_m_K": {"a": 3.2, "b": 1.6, "c": 2.3}, "isotopically_pure_conductivity_W_per_m_K": 2.4, "conductivity_in_100_nm_grains_W_per_m_K": 1.9, "conductivity_by_axis_within_one_100_nm_grain_W_per_m_K": {"a": 2.5, "b": 1.2, "c": 1.9}, "frequency_below_which_heat_is_carried_in_100_nm_grains_cm-1": {"50%": 52, "90%": 130}, "percent_of_heat_by_the_lowest_three_branches_in_100_nm_grains": 73, "lattice_thermal_diffusivity_mm2_per_s": 1.3, "isochoric_heat_capacity_MJ_per_m3_K": 1.89, "heat_carriers": {"median_free_path_nm": 17, "median_speed_km_per_s": 2.3, "median_lifetime_ps": 6.1, "percent_of_heat_capacity_that_carries_half_the_heat": 1.2}, "heat_carriers_along_the_best_direction": {"median_speed_km_per_s": 2.0, "median_lifetime_ps": 6.5, "percent_of_heat_capacity_that_carries_half_the_heat": 0.65}, "heat_carriers_along_the_worst_direction": {"median_speed_km_per_s": 1.5, "median_lifetime_ps": 7.1, "percent_of_heat_capacity_that_carries_half_the_heat": 0.62}, "frequency_below_which_heat_is_carried_cm-1": {"50%": 43, "90%": 118}, "percent_of_heat_by_frequency_cm-1": {"0 to 20": 11, "20 to 40": 34, "40 to 60": 21, "60 to 80": 13, "80 to 100": 6, "100 to 120": 6, "120 to 140": 4, "140 to 160": 2, "over 160": 4}, "percent_of_heat_by_branch": {"1": 26, "2": 31, "3": 22, "4": 4, "5": 4, "6": 4, "7 to 30": 10}, "modes_that_carry_the_most_heat": [{"branch": 3, "at": "q = (1/5, 0, 0)", "equivalent_wavevectors": 2, "frequency_cm-1": 31, "speed_km_per_s": 5.0, "lifetime_ps": 38, "percent_of_heat": 4.1}, {"branch": 2, "at": "q = (1/5, 0, 0)", "equivalent_wavevectors": 2, "frequency_cm-1": 12, "speed_km_per_s": 4.0, "lifetime_ps": 38, "percent_of_heat": 2.6}, {"branch": 3, "at": "q = (1/5, 1/13, 0)", "equivalent_wavevectors": 4, "frequency_cm-1": 35, "speed_km_per_s": 4.3, "lifetime_ps": 17, "percent_of_heat": 2.4}, {"branch": 1, "at": "q = (0, 1/13, 0)", "equivalent_wavevectors": 2, "frequency_cm-1": 10, "speed_km_per_s": 1.5, "lifetime_ps": 180, "percent_of_heat": 1.9}, {"branch": 2, "at": "q = (0, 1/13, 1/7)", "equivalent_wavevectors": 4, "frequency_cm-1": 22, "speed_km_per_s": 2.6, "lifetime_ps": 31, "percent_of_heat": 1.6}, {"branch": 2, "at": "q = (1/5, 1/13, 1/7)", "equivalent_wavevectors": 4, "frequency_cm-1": 35, "speed_km_per_s": 3.7, "lifetime_ps": 14, "percent_of_heat": 1.3}, {"branch": 1, "at": "q = (0, 0, 1/7)", "equivalent_wavevectors": 2, "frequency_cm-1": 10, "speed_km_per_s": 2.0, "lifetime_ps": 66, "percent_of_heat": 1.3}, {"branch": 1, "at": "q = (1/5, 1/13, 0)", "equivalent_wavevectors": 4, "frequency_cm-1": 15, "speed_km_per_s": 2.8, "lifetime_ps": 21, "percent_of_heat": 1.3}], "heat_capacity_weighted_anharmonic_linewidth_percent_of_frequency": 3.2, "cubic_forces_at_classical_thermal_displacements_percent_of_harmonic": 18, "four_phonon_percent_of_heat_carrying_phonons_scattering": 23, "tunnelling_percent_of_conductivity": 8}, "ground_state": {"method": "r²SCAN", "program": "dft", "energy_above_hull_meV_per_atom": 0, "magnetic_order": "antiferromagnetic"}, "notes_on_the_results": {"notes": ["Those differ slightly, which adds to the error of any difference between the runs, and can by itself fail a check.", "The isotopes' scattering is by Tamura's formula, with each atom's density of modes from our own sum over 33,333 wavevectors, in place of phono3py's widths.", "The four-phonon rates are our own sum of the golden rule. Beside the quartic constants, their amplitude has the cubic ones in second order, which cancel much of the quartic term where stiff bonds swing.", "Resonances, which the three-phonon rates already count, are subtracted from the four-phonon ones, and a rate that then falls below zero is set to zero.", "The forces are those of the antiferromagnetic state that was calculated, at 0 K. Its spins then have less symmetry than the crystal, so the fit averages the force constants over their domains, and misses the harmonic forces by 2.0%. Heat that the spins carry is left out, and so is their scattering of phonons. That scattering would lower the lattice's part, above all where the spins are disordered. In our test at 300 K, MnF₂, MnO and MnTe, and NiO and Fe₂O₃ with a U, came out at 0.7 to 1.4 times their measured conductivities, but Cr₂O₃ at 3.4 times.", "The conductivity would be 32% higher without four-phonon scattering, and unchanged in the relaxation-time approximation.", "Our own correction for the longest sound waves, which phono3py's mesh samples poorly, gives 11% of the conductivity.", "The grains' walls are taken to scatter every phonon. The conductivity in grains includes 0.19 W/(m K) of tunnelling, which was calculated again with the walls' scattering added to the modes' widths. The values by axis within one grain include tunnelling.", "Tunnelling isn't calculated again for the mean values without four-phonon scattering and with one isotope of each element, but is held at 0.19 W/(m K).", "By the fitted force constants, the lowest optical mode at Γ is 88 cm⁻¹, moving the atoms mostly along b, with 78% of its kinetic energy on Co and 20% on N (19% on N3); and the lowest mode of the waves that double the cell, at q = (0, 0, 1/2), is 29 cm⁻¹, moving the atoms mostly along a, with 54% of its kinetic energy on Sr, 35% on Co and 12% on N. Under 40 cm⁻¹ the fit can be off by tens of cm⁻¹, and can hide a weak instability. A mode can be low because its atoms are heavy, so these shares needn't show which atom is held most loosely.", "A separate calculation of its harmonic spectrum, by frozen waves, found no imaginary mode at its own wavevectors.", "The remaining notes are on the crystal's structure and ground state.", "Without a U, the gap in r²SCAN of a compound with moments on an open d shell can be several times too narrow."]}, "run_times": {"this_property": ["Drawing of randomly displaced supercells: 2 s on 4 vCPUs (AMD EPYC).", "r²SCAN single point, 73 runs (spin-polarised): from 20 s (60 atoms, 6 k-points) to 1.9 min (100 atoms, 12 k-points) on 16 vCPUs (AMD EPYC), summing to 56 min.", "r²SCAN single point (100 atoms, 9 k-points, spin-polarised): 11 min on 16 vCPUs (AMD EPYC).", "PBEsol+U single point, 4 runs (20 atoms, spin-polarised): from 9 s (18 k-points, light settings) to 18 s (36 k-points) on 4 vCPUs (AMD EPYC), summing to 54 s.", "PBEsol+U single point, 2 runs (20 atoms, spin-polarised): 19 s (144 k-points) and 20 s (140 k-points) on 16 vCPUs (AMD EPYC).", "PBEsol+U search for the lowest filling of the orbitals, 2 runs (20 atoms, 12 k-points, spin-polarised, light settings): 10 to 22 s each on 4 vCPUs (AMD EPYC).", "PBEsol+U relaxation (20 atoms, 60 k-points, spin-polarised, 8 steps): 28 s on 16 vCPUs (AMD EPYC).", "PBEsol+U single point with band energies, 3 runs (20 atoms, 140 k-points, spin-polarised): from 17 s (bands at 15 k-points) to 46 s (bands at 227 k-points) on 16 vCPUs (AMD EPYC), summing to 97 s.", "PBEsol+U DFPT permittivity and Born charges with their ground state (20 atoms, 80 k-points, further k-points of its own for the field's response, spin-polarised): 3.1 min on 16 vCPUs (AMD EPYC).", "phono3py and our own script, phonon Boltzmann transport with three-phonon scattering and randomly sampled four-phonon processes, after a fit of force constants to given forces (10 atoms, 910 three-phonon q-points): 18 min on 16 vCPUs (AMD EPYC).", "Together these used 24 vCPU-hours."]}}